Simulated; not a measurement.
{"molecule": "Cu(OMe)2", "what": "How dimethoxocopper ionises, takes up an electron and breaks into ions, in the gas", "formula": "C2H6CuO2", "ligands": {"OMe": "methoxo"}, "about": "Each species is calculated as one molecule in vacuum, in its lowest form found. Molecules are chosen to fill series, and some have never been made.", "series": ["The ions of M(OMe)2, in the gas", "The ions of CuX2, in the gas", "Ions by the loss of OMe from M(OMe)2, in the gas", "Ions by the loss of X from CuX2, in the gas"], "method": {"program": "PySCF 2.15.1, with density fitting. Our own code converges most of its orbitals, by direct minimisation, moves the atoms, and does some of its sums in a faster order.", "structures": "Relaxed in ωB97X-D3(BJ) and def2-TZVP (def2-SVP on C and H past 12 atoms), with core potentials beyond Kr, and with diffuse s and p functions for an anion. Differences of its forces gave the harmonic vibrations. Hirshfeld's charges and spins rest on spherical, spin-restricted Hartree–Fock atoms in their ground configurations, with fractional fillings.", "search": "A neutral's shapes, conformers and spins were searched with the learned potential OrbMol-v2, and then with DFT. Each ion was relaxed in its likely spins, first in def2-SVP, from the neutral's structure, from forms that the potential proposed and, with up to 8 atoms, from stretched and bent ones. It's the lowest form that any start reached, even if its bonds changed. Other isomers weren't searched for, and may lie lower.", "energies": "Differences of single points on those structures, with all electrons and scalar relativity (X2C), in x2c-TZVPPall with diffuse s, p and d functions (on H, x2c-TZVPall with a diffuse s). Each electronic state is the lowest found in ωB97X-D3(BJ), and the other methods start from it. Open shells are unrestricted, and so is a singlet where that was found to lower it. The main method is ωB97M-V, whose VV10 term is added after convergence, and B2GP-PLYP is a double hybrid. Each species has the spin that is lowest in ωB97M-V, unless all three other functionals put another lower. PBE0, and r²SCAN more so, tend to spread a hole or an extra electron too widely, which makes such ions too stable. An anion counts only if it holds its electron, in ωB97M-V and at its own structure, since the energy of one that doesn't depends on the basis.", "CCSD(T)": "On BHandHLYP's determinant of the same state, in x2c-QZVPPall with diffuse s to f functions (on H, x2c-TZVPPall with diffuse s and p). The empty orbitals are cut to the natural ones with fillings over about 10⁻⁴, and MP2 adds the rest. The valence is correlated, with the outer core of groups 1 to 12 and the filled d shell of groups 13 and 14. It isn't extrapolated to a complete basis.", "shared_terms": "Every method's value includes the same spin–orbit shift, from two-component X2C with Boettger's screening, in a split-valence basis, with 30% exact and 70% non-collinear Slater exchange, whose spin part is scaled where a transition metal's spin would otherwise change. In tests that scaling itself lowered a state by up to 0.14 eV (2% of an ionisation energy), and which states had it isn't recorded. The shift can also miss much of a degenerate level's lowering, which matters most in small radicals of heavy metals. Adiabatic values and thresholds are for 0 K, with the same unscaled zero-point energies. Vertical ones have none. An affinity is positive where the anion lies below the neutral.", "neutrals_whose_search_was_refined_in_PBE0-D3(BJ)_in_dft": ["Cu(OMe)", "OCH3"]}, "checks_against_measurements": ["On 24 measured vertical ionisation energies of transition metals' compounds (d⁰ and d¹⁰ halides and oxides, metallocenes and two carbonyls), ωB97M-V is off by a mean of 0.22 eV (2.3%), which passes the limit of 5% that was set beforehand, as do its trends. It had no case like this one, so this counts as unchecked.", "On 23 measured adiabatic ionisation energies of transition metals' compounds (small oxides, carbonyls, Cp compounds and three monofluorides), ωB97M-V is off by a mean of 0.22 eV (2.9%), which passes the limit of 5% that was set beforehand, as do its trends. It had no case like this one, so this counts as unchecked.", "On 36 measured adiabatic electron affinities of transition metals' compounds (mostly oxides and carbonyls, with only two halides), ωB97M-V is off by a mean of 0.20 eV (9.8%), which passes the limit of 12% that was set beforehand, as do its trends. It had no case like this one, so this counts as unchecked.", "On 14 measured vertical detachment energies (two thirds of them of metal halides' closed-shell anions), ωB97M-V is off by a mean of 0.13 eV (2.7%), but that is too few to judge. It gave no value for 1 more. Its mean signed error is -2.0%, and its largest is 0.22 eV. Its differences between related molecules are 17% off, and 5 of the 5 that are clearly not zero have the right sign. The other methods' mean errors are PBE0-D3(BJ) 11.1% on 14, r²SCAN-D4 15.0% on 14, B2GP-PLYP-D3(BJ) 5.4% on 14, CCSD(T) 1.2% on 14.", "On 16 measured thresholds of dissociative ionisation (of halomethanes, three hydrides and three carbonyls), ωB97M-V is off by a mean of 0.25 eV (2.1%), which passes the limit of 3% that was set beforehand, as do its trends. It had no case like this one, so this counts as unchecked.", "Vertical affinities and the other thresholds have no check of their own."], "check_of_the_search": "120 of these molecules, of up to 25 atoms, were drawn at random and calculated again from other starts, with twice the search. Of 63 main-group ones, 59 kept their ionisation energies and adiabatic affinity within 0.05 eV (about 0.5% of an ionisation energy), and in 1 a value changed by over 0.2 eV or only one search found the ion. Of 57 with a transition metal, 54 kept their ionisation energies and adiabatic affinity within 0.05 eV (about 0.5% of an ionisation energy), and in none a value changed by over 0.2 eV or only one search found the ion.", "check_in_a_second_code": "Psi4 1.11 repeated ωB97M-V's single points for 56 small molecules drawn at random, from its own first guess and with no search for the electronic state. Of 99 adiabatic ionisation energies and affinities, 88 agree within 0.02 eV (about 0.2% of an ionisation energy, or 1% of an affinity), and 9 differ by over 0.1 eV. In 8 of those Psi4's total energies are the higher, as they would be if it stopped in a higher state. The median difference is 0.3 meV. ", "doubts": ["Some of these results are doubtful; see the notes after them."], "ionisation": {"vertical_ionisation_energy": {"eV": {"ωB97M-V": 8.97, "PBE0-D3(BJ)": 8.9, "r²SCAN-D4": 8.82, "B2GP-PLYP-D3(BJ)": 8.38, "CCSD(T)": 9.02}, "agreement": "They agree on its sign, and span 0.64 eV (7% of ωB97M-V's).", "of_which_eV": {"spin–orbit": 0.0}}, "adiabatic_ionisation_energy": {"eV": {"ωB97M-V": 8.7, "PBE0-D3(BJ)": 8.62, "r²SCAN-D4": 8.58, "B2GP-PLYP-D3(BJ)": 8.16, "CCSD(T)": 8.84}, "agreement": "They agree on its sign, and span 0.68 eV (8% of ωB97M-V's).", "of_which_eV": {"zero-point": -0.11, "spin–orbit": 0.0}}, "the_ion's_relaxation_from_the_neutral's_structure_in_ωB97M-V_eV": -0.16, "the_orbital_that_is_emptied_in_ωB97M-V": {"percent_on": {"O 2p": 72, "Cu 3d": 14, "H 1s": 10}, "rms_radius_Å": 1.4, "note": "One of the two states is a broken-symmetry singlet, which can make this orbital too local.", "without_that_electron_it_is_a": "singlet"}}, "attachment": {"vertical_electron_affinity": {"eV": {"ωB97M-V": 2.23, "PBE0-D3(BJ)": 1.99, "r²SCAN-D4": 1.78, "B2GP-PLYP-D3(BJ)": 3.06, "CCSD(T)": 2.44}, "agreement": "They agree on its sign, and span 1.28 eV (57% of ωB97M-V's).", "of_which_eV": {"spin–orbit": 0.0}}, "adiabatic_electron_affinity": {"eV": {"ωB97M-V": 2.55, "PBE0-D3(BJ)": 2.29, "r²SCAN-D4": 2.05, "B2GP-PLYP-D3(BJ)": 3.33, "CCSD(T)": 2.68}, "agreement": "They agree on its sign, and span 1.28 eV (50% of ωB97M-V's).", "of_which_eV": {"zero-point": 0.07, "spin–orbit": 0.0}}, "anion's_vertical_detachment_energy": {"eV": {"ωB97M-V": 2.97, "PBE0-D3(BJ)": 2.72, "r²SCAN-D4": 2.51, "B2GP-PLYP-D3(BJ)": 3.73, "CCSD(T)": 3.22}, "agreement": "They agree on its sign, and span 1.22 eV (41% of ωB97M-V's).", "of_which_eV": {"spin–orbit": -0.01}}, "the_ion's_relaxation_from_the_neutral's_structure_in_ωB97M-V_eV": -0.24, "the_extra_electron's_orbital_in_the_relaxed_anion_in_ωB97M-V": {"percent_on": {"Cu 3d": 54, "O 2p": 27, "Cu 4s": 12}, "rms_radius_Å": 1.5, "without_that_electron_it_is_a": "doublet"}}, "breaking": {"a_threshold_is": "The least energy that an electron has to bring, for two parts at rest in their lowest forms. An ion can appear later than that, since no barrier or rate of breaking is calculated, and attachment happens only at the molecule's resonances, which aren't calculated either. A negative threshold means that the step gives out energy. To break a bond into neutrals or an ion pair, an electron usually has to excite the molecule first, which can take several eV more than the energy given. Only the breaks that are listed were calculated, and another, such as one within a ligand or the loss of H2 or HX, may need less.", "breaks": [{"parts": [{"species": "Cu(OMe)", "name": "methoxocopper", "spins": {"Cu(OMe)": "singlet", "Cu(OMe)⁺": "doublet", "Cu(OMe)⁻": "doublet"}, "in_ωB97M-V_eV": {"adiabatic ionisation energy": 8.27, "adiabatic electron affinity": 1.0}}, {"species": "OCH3", "name": "methoxy radical", "spins": {"OCH3": "doublet", "OCH3⁺": "singlet", "OCH3⁻": "singlet"}, "in_ωB97M-V_eV": {"adiabatic ionisation energy, to OCH3⁺ (rearranged)": 7.17, "adiabatic electron affinity": 1.46}, "notes": ["OCH3⁺ has 1 stretched or broken C–H bond (1.89 Å) and 1 new O–H contact at a bonding distance (0.98 Å).", "In the search's def2-SVP, the lowest form with the neutral's bonds is a triplet 3.5 eV higher, which may not be a minimum."]}], "thresholds": [{"bond dissociation energy at 0 K": "Cu(OMe)2 → Cu(OMe) + OCH3", "eV": {"ωB97M-V": 2.46, "PBE0-D3(BJ)": 2.61, "r²SCAN-D4": 3.02, "B2GP-PLYP-D3(BJ)": 1.83, "CCSD(T)": 2.56}, "agreement": "They agree on its sign, and span 1.19 eV (48% of ωB97M-V's).", "of_which_eV": {"zero-point": -0.15, "spin–orbit": 0.01}}, {"dissociative ionisation": "e⁻ + Cu(OMe)2 → Cu(OMe)⁺ + OCH3 + 2 e⁻", "eV": {"ωB97M-V": 10.74, "PBE0-D3(BJ)": 10.82, "r²SCAN-D4": 11.29, "B2GP-PLYP-D3(BJ)": 10.28, "CCSD(T)": 11.01}, "agreement": "They agree on its sign, and span 1.01 eV (9% of ωB97M-V's).", "of_which_eV": {"zero-point": -0.21, "spin–orbit": 0.01}, "dissociation_energy_of_Cu(OMe)2⁺_into_these_in_ωB97M-V_eV": 2.04}, {"dissociative ionisation": "e⁻ + Cu(OMe)2 → Cu(OMe) + OCH3⁺ (rearranged) + 2 e⁻", "eV": {"ωB97M-V": 9.64, "PBE0-D3(BJ)": 9.97, "r²SCAN-D4": 10.46, "B2GP-PLYP-D3(BJ)": 9.0, "CCSD(T)": 9.7}, "agreement": "They agree on its sign, and span 1.46 eV (15% of ωB97M-V's).", "of_which_eV": {"zero-point": -0.04, "spin–orbit": 0.01}, "dissociation_energy_of_Cu(OMe)2⁺_into_these_in_ωB97M-V_eV": 0.94}, {"dissociative attachment": "e⁻ + Cu(OMe)2 → Cu(OMe)⁻ + OCH3", "eV": {"ωB97M-V": 1.46, "PBE0-D3(BJ)": 1.5, "r²SCAN-D4": 1.78, "B2GP-PLYP-D3(BJ)": 0.81, "CCSD(T)": 1.52}, "agreement": "They agree on its sign, and span 0.97 eV (66% of ωB97M-V's).", "of_which_eV": {"zero-point": -0.19, "spin–orbit": 0.0}, "dissociation_energy_of_Cu(OMe)2⁻_into_these_in_ωB97M-V_eV": 4.01}, {"dissociative attachment": "e⁻ + Cu(OMe)2 → Cu(OMe) + OCH3⁻", "eV": {"ωB97M-V": 1.0, "PBE0-D3(BJ)": 1.23, "r²SCAN-D4": 1.63, "B2GP-PLYP-D3(BJ)": 0.33, "CCSD(T)": 1.02}, "agreement": "They agree on its sign, and span 1.30 eV (130% of ωB97M-V's).", "of_which_eV": {"zero-point": -0.18, "spin–orbit": 0.01}, "dissociation_energy_of_Cu(OMe)2⁻_into_these_in_ωB97M-V_eV": 3.55}, {"ion pair": "e⁻ + Cu(OMe)2 → Cu(OMe)⁻ + OCH3⁺ (rearranged) + e⁻", "eV": {"ωB97M-V": 8.64, "PBE0-D3(BJ)": 8.86, "r²SCAN-D4": 9.22, "B2GP-PLYP-D3(BJ)": 7.98, "CCSD(T)": 8.66}, "agreement": "They agree on its sign, and span 1.24 eV (14% of ωB97M-V's).", "of_which_eV": {"zero-point": -0.07, "spin–orbit": 0.01}}]}], "notes": ["In ωB97M-V the lowest dissociative ionisation here is e⁻ + Cu(OMe)2 → Cu(OMe) + OCH3⁺ (rearranged) + 2 e⁻, at 9.64 eV. It's the lowest in the other methods too.", "Of the thresholds given, the lowest whose ion keeps its own bonds is e⁻ + Cu(OMe)2 → Cu(OMe)⁺ + OCH3 + 2 e⁻, at 10.74 eV.", "In ωB97M-V the lowest dissociative attachment here is e⁻ + Cu(OMe)2 → Cu(OMe) + OCH3⁻, at 1.00 eV. It's the lowest in the other methods too."]}, "structures": [{"species": "Cu(OMe)2", "spin": "doublet", "⟨S²⟩_in_ωB97M-V": 0.76, "starts_relaxed": {"by the learned potential": 32, "by DFT": 2}, "in_ωB97X-D3(BJ)": {"parts": [{"part": "Cu", "count": 1, "Hirshfeld_charge_e": 0.59, "Hirshfeld_spin": 0.48}, {"part": "OMe", "count": 2, "distances_Å": {"Cu–O": 1.74}, "Hirshfeld_charge_e": -0.29, "Hirshfeld_spin": 0.26}], "angles_degrees": {"O–Cu–O": [180]}, "zero_point_energy_eV": 2.256, "atoms_Å": "Cu 0.000 0.000 0.000; C 0.539 0.031 -2.774; O 0.845 -0.388 -1.470; H 0.407 -0.848 -3.416; H -0.369 0.644 -2.836; H 1.377 0.614 -3.174; C -0.524 -0.023 2.777; O -0.839 0.390 1.473; H 0.362 -0.666 2.832; H -0.351 0.860 3.405; H -1.376 -0.570 3.199"}}, {"species": "Cu(OMe)2⁺", "spin": "triplet", "⟨S²⟩_in_ωB97M-V": 2.01, "spins_relaxed": ["singlet", "triplet", "quintet"], "electronic_energies_of_other_low_spins_over_this_one_eV": {"singlet": {"ωB97M-V": 0.03, "PBE0-D3(BJ)": 0.05, "r²SCAN-D4": 0.09, "B2GP-PLYP-D3(BJ)": 0.02, "note": "This is a mixture of spins (⟨S²⟩ is 1.00 in ωB97M-V), so the pure singlet's gap may differ much. It's probably about twice as large."}}, "starts_relaxed": {"by the learned potential": 44, "by DFT": 4}, "in_ωB97X-D3(BJ)": {"parts": [{"part": "Cu", "count": 1, "Hirshfeld_charge_e": 0.61, "Hirshfeld_spin": 0.26}, {"part": "OMe", "count": 2, "distances_Å": {"Cu–O": 1.823}, "Hirshfeld_charge_e": 0.2, "Hirshfeld_spin": 0.87}], "angles_degrees": {"O–Cu–O": [178]}, "zero_point_energy_eV": 2.141, "atoms_Å": "Cu 0.000 0.000 0.000; C 0.211 -0.473 -2.911; O 0.730 -0.218 -1.656; H 0.780 -1.315 -3.337; H -0.865 -0.649 -2.923; H 0.489 0.389 -3.543; C -0.899 -0.530 2.767; O -0.692 0.277 1.663; H -0.625 -1.574 2.616; H -0.339 -0.073 3.600; H -1.956 -0.415 3.058"}}, {"species": "Cu(OMe)2⁻", "spin": "singlet", "spins_relaxed": ["singlet", "triplet"], "starts_relaxed": {"by the learned potential": 24, "by DFT": 3}, "in_ωB97X-D3(BJ)": {"parts": [{"part": "Cu", "count": 1, "Hirshfeld_charge_e": 0.22}, {"part": "OMe", "count": 2, "distances_Å": {"Cu–O": 1.843}, "Hirshfeld_charge_e": -0.61}], "angles_degrees": {"O–Cu–O": [176]}, "zero_point_energy_eV": 2.183, "atoms_Å": "Cu 0.000 0.000 0.000; C 0.004 -0.548 -2.757; O 0.769 -0.209 -1.662; H -0.515 -1.524 -2.659; H -0.788 0.191 -2.998; H 0.634 -0.628 -3.668; C -0.894 -0.728 2.564; O -0.693 0.309 1.679; H 0.029 -1.289 2.817; H -1.297 -0.353 3.528; H -1.619 -1.490 2.207"}}], "notes_on_the_results": {"doubts": ["The double hybrid lies 0.83 eV outside the other functionals' range for the vertical electron affinity (and over 0.6 eV for the anion's vertical detachment energy, the adiabatic electron affinity and 5 thresholds). Either side may be wrong, as where one determinant describes a species badly.", "The singlet of Cu(OMe)2⁺ lies too close to its triplet to be sure of its spin.", "In ωB97M-V, Cu(OMe)2⁺ at the neutral's structure is a mixture of spins (⟨S²⟩ is 0.91, against 0.00 for a pure singlet), and no energy is corrected for that.", "In B2GP-PLYP-D3(BJ), Cu(OMe)2 at the anion's structure slid away from the electronic state that it started in."]}, "run_times": ["search over shapes, conformers and spins, with the learned potential OrbMol-v2 (11 atoms): 31 s on 4 vCPUs (AMD EPYC).", "ωB97X-D3(BJ) relaxations of a neutral species, with its vibrations, and its single points in four functionals and with spin–orbit coupling, and its ions at that structure, its Hartree–Fock orbitals and its dipole in small fields, in PySCF, 3 runs (5 to 11 atoms): 64 to 1,578 s each on 4 vCPUs (AMD EPYC, Intel Xeon).", "CCSD(T) in a quadruple-zeta basis, in PySCF, 6 runs (11 atoms): 363 to 2,420 s each on 16 vCPUs (AMD EPYC, Intel Xeon).", "search over the ions' shapes, conformers and spins, with the learned potential OrbMol-v2, 3 runs (5 to 11 atoms): 29 to 59 s each on 4 vCPUs (AMD EPYC).", "ωB97X-D3(BJ) relaxations of a cation, with its vibrations, and its single points in four functionals and with spin–orbit coupling, in PySCF, 3 runs (5 to 11 atoms): 71 to 1,401 s each on 4 vCPUs (AMD EPYC, Intel Xeon).", "ωB97X-D3(BJ) relaxations of an anion, with its vibrations, and its single points in four functionals and with spin–orbit coupling, in PySCF, 3 runs (5 to 11 atoms): 70 to 1,261 s each on 4 vCPUs (AMD EPYC, Intel Xeon).", "CCSD(T) in a quadruple-zeta basis, in PySCF, 6 runs (6 atoms): 77 to 441 s each on 8 vCPUs (AMD EPYC).", "CCSD(T) in a quadruple-zeta basis, in PySCF, 3 runs (5 atoms): 11 to 30 s each on 4 vCPUs (AMD EPYC).", "a repeat of two charges' ωB97M-V single points, for the orbital between them, in PySCF (11 atoms): 165 s on 4 vCPUs (Intel Xeon)."]}